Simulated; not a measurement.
{"formula": "Y2WO6", "space_group": "P2_12_12_1", "property": "vacancy", "of": {"defect": "O vacancy", "site": ["O", "4a", 0.2407, 0.3249, 0.016], "charge": 0}, "method": {"name": "r²SCAN supercell, relaxed in a fixed cell", "program": "dft", "known_error": "In 25 pure metals the vacancy's energy was 0.3 eV from the measured one on average and up to 1.1 eV off, and O's in twelve oxides 0.8 eV and up to 1.9; no alloy or metallic compound was checked, and of magnetic compounds only two oxides, whose O vacancies were 0.3 and 0.9 eV too high."}, "notes": ["It is in a supercell of 144 atoms that repeats every 10.0 Å.", "In the compound the chemical potential of O is at most its element's, and wherever it is lower, the vacancy costs less by as much.", "Only the neutral defect was calculated, though in a crystal with a gap a charged one may cost less.", "An element's sites are numbered in the order in which the structure lists them.", "The values leave out spin–orbit coupling.", "The remaining notes are on the crystal's structure and ground state.", "A real form can lie above another if it is made at high pressure or temperature. DFT can also misrank two forms, as r²SCAN puts rutile above anatase, and hcp Co above bcc.", "In a wide-gap oxide of Ti, V, Nb, Ta, Mo or W, the gap in r²SCAN is typically 0 to 15% below the measured edge of absorption, by our tests."], "values": {"formation_energy_with_its_atom_put_in_its_element_eV": 5.23, "the_same_with_no_atom_moved_eV": 5.99, "element_as": "O₂ molecules", "change_of_net_moment_muB": 0.0}, "structure": {"cell": {"a": 5.231, "b": 8.58, "c": 20.807}, "sites": [["Y", "4a", 0.0083, 0.2478, 0.3006], ["Y", "4a", 0.0397, 0.7447, 0.932], ["Y", "4a", 0.0426, 0.0859, 0.0652], ["Y", "4a", 0.0886, 0.1041, 0.8347], ["W", "4a", 0.0142, 0.4773, 0.811], ["W", "4a", 0.0674, 0.4812, 0.0569], ["O", "4a", 0.1228, 0.8266, 0.6331], ["O", "4a", 0.1025, 0.8171, 0.4014], ["O", "4a", 0.179, 0.6218, 0.753], ["O", "4a", 0.1786, 0.1092, 0.3804], ["O", "4a", 0.1851, 0.0456, 0.502], ["O", "4a", 0.2074, 0.4517, 0.6212], ["O", "4a", 0.2139, 0.3793, 0.5025], ["O", "4a", 0.2081, 0.1263, 0.6407], ["O", "4a", 0.2262, 0.3181, 0.7784], ["O", "4a", 0.2407, 0.3249, 0.016], ["O", "4a", 0.2279, 0.4455, 0.3711], ["O", "4a", 0.2456, 0.0283, 0.2503]], "relaxed_in": "r²SCAN", "starting_structure": "a measured one from the Crystallography Open Database"}, "ground_state": {"method": "r²SCAN", "program": "dft", "energy_above_hull_meV_per_atom": 25, "magnetic_order": "none"}, "notes_on_the_results": {"notes": ["Of the sites that DFT relaxed, the cheapest is O10.", "Relaxing moves the nearest atom, W, by 0.18 Å outwards.", "The crystal's gap in r²SCAN is 3.74 eV, and the vacancy leaves 2.0 electrons in it, about 3.0 eV above the valence band.", "A learned potential (PET-OMat) gave DFT its first guesses, and found no other low minimum by pushing the atoms around this vacancy. From the undistorted crystal, DFT reached the same energy. Also relaxed: O6, 0.31 eV higher (its largest move is O's 0.25 Å and its highest filled level lies about 2.6 eV above the valence band); O5, 0.45 eV higher (its largest move is O's 0.30 Å and its highest filled level lies about 2.5 eV above the valence band); O2 from the undistorted crystal, 0.48 eV higher (its largest move is Y's 0.23 Å and its highest filled level lies about 2.6 eV above the valence band); O11 from the undistorted crystal, 0.53 eV higher; O12, 0.54 eV higher; O1, 0.57 eV higher; O9, 0.69 eV higher; O8 from the undistorted crystal, 0.73 eV higher; O3 from its first guess, 0.87 eV higher; O11 from its first guess, 0.87 eV higher; O3 from the undistorted crystal, 1.02 eV higher; O4, 1.22 eV higher; and 1 more. O7 doesn't count, since on relaxing a neighbour moves into the vacancy.", "The remaining notes are on the crystal's structure and ground state.", "The crystal lies 25 meV per atom above another structure of this formula, one from the Materials Project in space group P2/c."]}, "run_times": {"this_property": ["Choice of a supercell: 2 s on 16 vCPUs (AMD EPYC).", "The learned potential PET-OMat, relaxations of a supercell with a vacancy (143 atoms, 12 defect positions): 8.9 min on 16 vCPUs (AMD EPYC).", "r²SCAN relaxation in a fixed cell, 27 runs (4 k-points): from 67 s (144 atoms, 7 steps) to 14 min (143 atoms, spin-polarised, 30 steps) on 16 vCPUs (AMD EPYC), summing to 79 min.", "r²SCAN single point, 64 runs: from 19 s (72 atoms, 16 k-points) to 3.5 min (143 atoms, 4 k-points, spin-polarised) on 16 vCPUs, summing to 94 min.", "Together these used 49 vCPU-hours.", "Its runs, timed or not, include those on the perfect crystal, but not any shared ones behind its element's energy."]}}